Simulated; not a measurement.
{"formula": "Cu5AgAu2", "space_group": "Pbam", "property": "plasma frequency and Fermi velocity", "method": {"name": "r²SCAN", "program": "The DFT code and BoltzTraP2 26.3.1", "known_error": "In our tests on 28 metals, its plasma frequencies missed the measured ones by 13% in the median and were mostly too high, most of all in the magnets Fe and FeSn, at 1.7 and 2.6 times the measured."}, "notes": ["BoltzTraP2 interpolated the bands from 15686 irreducible k-points. The sums over the Fermi surface are at 300 K, without spin–orbit coupling. The plasma frequency is Drude's, unscreened. All electrons are taken to have one mean free path λ, which isn't calculated. Correlations that make electrons heavier are left out."], "values": {"plasma_frequency_eV": 7.35, "rms_fermi_velocity_1e5_m_per_s": 10.3, "resistivity_times_mean_free_path_1e-16_ohm_m2": 9.86, "lowest_plasma_frequency_eV": 7.14, "highest_plasma_frequency_eV": 7.52, "resistivity_times_mean_free_path_along_best_axis_1e-16_ohm_m2": 9.55, "resistivity_times_mean_free_path_along_worst_axis_1e-16_ohm_m2": 10.3}, "structure": {"cell": {"a": 5.348, "b": 10.667, "c": 3.858}, "sites": [["Cu", "2a", 0, 0, 0], ["Cu", "4g", 0.0258, 0.2441, 0], ["Cu", "4h", 0.2394, 0.6252, 0.5], ["Ag", "2c", 0, 0.5, 0], ["Au", "4h", 0.2288, 0.8692, 0.5]], "relaxed_in": "r²SCAN", "starting_structure": "a calculated one from the Alexandria database"}, "ground_state": {"method": "r²SCAN", "program": "dft", "energy_above_hull_meV_per_atom": 37, "magnetic_order": "none"}, "notes_on_the_results": {"notes": ["The plasma frequency is 7.52 eV along b, 7.40 along c and 7.14 along a, with a root mean square of 7.35. On their own k-mesh, these sums have 0.27 states per eV and atom at the Fermi level.", "The resistivity times λ is 9.55 × 10⁻¹⁶ Ω m² along b, 9.72 along c and 10.3 along a, with a harmonic mean of 9.86."]}, "run_times": {"this_property": ["r²SCAN single point with band energies, 59 runs (16 atoms, 210 k-points): from 22 s (bands at 541 k-points) to 1.7 min (bands at 320 k-points) on 16 vCPUs, summing to 53 min.", "BoltzTraP2, band interpolation and Boltzmann transport, 5 runs (16 atoms, 8 bands): from 12 s (70 irreducible k-points) to 68 s (2,771 irreducible k-points) on 4 vCPUs (AMD EPYC), summing to 2.3 min.", "BoltzTraP2, band interpolation and Boltzmann transport, 2 runs (16 atoms, 8 bands): 3.1 min (7,560 irreducible k-points) and 18 min (15,686 irreducible k-points) on 32 vCPUs.", "Together these used 26 vCPU-hours."]}}